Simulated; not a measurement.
{"formula": "HfZr2TiN4", "space_group": "P2/m", "property": "orbital make-up of the electronic states", "method": {"name": "r²SCAN, with Löwdin's projections of the states", "program": "our DFT code", "known_error": "In our tests on 61 crystals, our DFT code and VASP agreed within 0.05 eV on a centre and 1 point on a share nine times in ten, but another choice of orbitals often changes a share by 10 to 60% of itself, and typically moves a centre by 0.1 eV, or by 0.3 for an early metal's d and 0.7 for a metal's p."}, "notes": ["Our DFT code projects the states on free atoms' orbitals, made orthogonal by Löwdin's method, and our own script averages over energy, so counts and shares are approximate.", "A shell's centre is the mean energy of the middle 80% of its filled states, over all its element's atoms, and its marks are the means around their 10% and 90% points. Its count includes its share of the bonds, so a formally empty shell has one too.", "What a shell has below the lowest energy that is counted, as in the 2s bands of N, O and F, is left out, so its count can be short.", "Energies are from the Fermi level, and states are counted down to −12 eV. A shell may have gaps between its marks, so its centre is a mean and needn't be a level. Weight in a distant band can pull a mark far out, and the centre too.", "Densities of states are of both spins, and are converged to about 5%, except beside narrow peaks and in dips. Those at the Fermi level are averaged over about 0.1 eV, so beside a steep edge they take in its tail.", "The rest of the states lies in shells that aren't named, such as most elements' outer s, or in no orbital, as between the atoms. Most metals' empty p shells aren't projected on, so their neighbours' counts and shares take in part of that weight.", "These states are calculated without spin–orbit coupling, which would split Hf 5d."], "structure": {"cell": {"a": 5.489, "b": 3.178, "c": 5.515, "beta": 109.43}, "sites": [["Hf", "1a", 0, 0, 0], ["Zr", "1f", 0, 0.5, 0.5], ["Zr", "1g", 0.5, 0, 0.5], ["Ti", "1e", 0.5, 0.5, 0], ["N", "2m", 0.258, 0, 0.7634], ["N", "2n", 0.2497, 0.5, 0.2389]], "relaxed_in": "r²SCAN", "starting_structure": "a calculated one from the Alexandria database"}, "values": {"filled_shells": {"Hf 5d": {"electrons_per_atom": 2.3, "centre_eV": -4.95, "lower_mark_eV": -7.2, "upper_mark_eV": -0.8}, "Zr 4d": {"electrons_per_atom": 2.5, "centre_eV": -4.32, "lower_mark_eV": -7.0, "upper_mark_eV": -0.5}, "Ti 3d": {"electrons_per_atom": 2.5, "centre_eV": -3.54, "lower_mark_eV": -6.4, "upper_mark_eV": -0.3}, "N 2p": {"electrons_per_atom": 4.2, "centre_eV": -5.45, "lower_mark_eV": -7.1, "upper_mark_eV": -3.7}}, "states_at_the_fermi_level_per_eV_per_atom": 0.35, "mean_states_per_eV_per_atom_in_ranges_from_the_fermi_level": {"−1.5 to 0 eV": 0.25, "−0.3 to 0 eV": 0.33, "0 to 0.3 eV": 0.4, "0 to 1.5 eV": 0.5}, "shares_at_the_fermi_level_percent": {"Ti 3d": 36, "Zr 4d": 34, "N 2p": 15, "Hf 5d": 11, "the rest": 3}, "states_at_the_fermi_level_per_eV_per_atom_of_its_element": {"Hf 5d": 0.32, "Zr 4d": 0.48, "Ti 3d": 1.02, "N 2p": 0.11}}, "ground_state": {"method": "r²SCAN", "program": "our DFT code", "energy_above_hull_meV_per_atom": 60, "magnetic_order": "none"}, "notes_on_the_results": {"notes": ["Within 1.5 eV of the Fermi level the density of states, per eV and atom and averaged over about 0.1 eV, is highest (0.76) at the upper end of that range. Within 1.5 eV of the Fermi level it is lowest (0.15) at the lower end of that range."]}, "run_times": {"this_property": ["Our DFT code, r²SCAN single point with density of states (8 atoms, 539 k-points, 3,549-point k-mesh for the density of states): 24 s on 16 vCPUs (AMD EPYC)."]}}